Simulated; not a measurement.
{"formula": "Nd3RuO7", "space_group": "Amm2", "property": "surface energy and band edges", "of": {"face": "(0 1 1)", "terminations": ["O, with 2 O at 0.15 Å and Nd at 0.40 Å beneath it as cut", "2 O, with O at 0.15 Å and O at 0.48 Å beneath it as cut"]}, "method": {"name": "r²SCAN on a slab", "program": "our DFT code"}, "notes": ["The cut breaks 10.0 Nd–O (2.31 to 2.58 Å) and 4.0 Ru–O (1.99 Å) bonds per nm², for the two new faces together.", "The slab's two sides differ, so its energy and stress are their means, and any pair of numbers is in the order of the terminations.", "The slab is bare and stoichiometric. A learned potential (PET-OMat) chose its cut.", "The remaining notes are on the crystal's structure and ground state.", "Nd is calculated as trivalent, with its 4f electrons held in the core, so their moment and levels are left out. Its PAW file is pslibrary's, regenerated with an added f projector that was set by agreement with VASP.", "r²SCAN can choose the wrong magnetic order, or give one to a crystal that really has none."], "caution": "Some of these results are doubtful; see the notes after them.", "structure": {"cell": {"a": 7.514, "b": 10.922, "c": 7.504}, "sites": [["Nd", "4c", 0.2475, 0, 0], ["Nd", "4d", 0, 0.2184, 0.3386], ["Nd", "4e", 0.5, 0.2252, 0.7234], ["Ru", "4c", 0.2515, 0, 0.5347], ["O", "2a", 0, 0, 0.4583], ["O", "2b", 0.5, 0, 0.6216], ["O", "4d", 0, 0.1331, 0.0582], ["O", "4e", 0.5, 0.1308, 0.0027], ["O", "8f", 0.2111, 0.1248, 0.7229], ["O", "8f", 0.2934, 0.127, 0.3628]], "relaxed_in": "r²SCAN", "starting_structure": "a calculated one from the Materials Project", "slab": {"atoms": 132, "thickness_A": 18.6, "surface_cell": {"a": 10.02, "b": 10.02, "gamma": 97.2}}}, "values": {"mean_surface_energy_J_per_m2": null, "ionisation_energy_eV": null, "electron_affinity_eV": null}, "ground_state": {"method": "r²SCAN", "program": "our DFT code", "energy_above_hull_meV_per_atom": 0, "magnetic_order_without_4f_moments": "antiferromagnetic"}, "notes_on_the_results": {"notes": ["As cut, the slab has an electric field inside, from a polar cut or from charge that passes between its sides, and it wasn't relaxed. Another termination of this face needn't have one. Such a field tilts a slab's levels, and makes its energy depend on its thickness. So its figures are unreliable, and none is given as a value.", "The remaining notes are on the crystal's structure and ground state.", "The crystal's relaxation began in space group Cmcm with 22 atoms in the primitive cell, and didn't keep that symmetry.", "The pattern of the opposed spins is in doubt, since the order that was lowest in rougher runs seems to lack a change of structure by which the ground state gained.", "Without a U, the gap in r²SCAN of a compound with moments on an open d shell can be several times too narrow.", "The ground state leaves out spin–orbit coupling, which is strong on Ru, and can change or remove the moments, and with them the order and any gap."], "on_the_method": {"known_error": "None applies, since it gives no value."}}, "run_times": {"this_property": ["The learned potential PET-OMat, first guess at the structure, which DFT may not use (44 atoms): 11 s on 4 vCPUs (AMD EPYC).", "The learned potential PET-OMat, screening and relaxations of candidate slabs, 5 runs: from 1.9 min (at most 96 atoms, 1 face) to 12 min (at most 200 atoms, 8 faces) on 16 vCPUs (AMD EPYC), summing to 23 min.", "Our DFT code, r²SCAN single point, 26 runs (spin-polarised): from 25 s (44 atoms, 16 k-points) to 21 min (264 atoms, 4 k-points, cell with vacuum) on 16 vCPUs (AMD EPYC), summing to 2.9 h.", "Our DFT code, r²SCAN single point, 8 runs (spin-polarised): from 5.4 min (44 atoms, 378 k-points) to 95 min (264 atoms, 20 k-points, cell with vacuum) on 32 vCPUs, summing to 4.6 h.", "Our DFT code, r²SCAN relaxation in a fixed cell, 8 runs (spin-polarised, cell with vacuum): from 3.4 min (88 atoms, 6 k-points, 8 steps) to 15 min (176 atoms, 4 k-points, 10 steps) on 16 vCPUs (AMD EPYC), summing to 73 min.", "Our DFT code, r²SCAN relaxation in a fixed cell, 4 runs (spin-polarised, cell with vacuum): from 9.2 min (264 atoms, 4 k-points, 6 steps) to 99 min (264 atoms, 9 k-points, 21 steps) on 32 vCPUs, summing to 2.3 h.", "Our DFT code, r²SCAN single point with band energies, 3 runs (spin-polarised): from 29 s (44 atoms, 18 k-points, bands at 1 k-point) to 12 min (132 atoms, 15 k-points, bands at 17 k-points, cell with vacuum) on 16 vCPUs (AMD EPYC), summing to 24 min.", "Our DFT code, r²SCAN single point with band energies, 3 runs (spin-polarised, cell with vacuum): from 13 min (132 atoms, 54 k-points, bands at 17 k-points) to 83 min (264 atoms, 20 k-points, bands at 14 k-points) on 32 vCPUs, summing to 2.0 h.", "Our DFT code, HSE06 single point with band energies (44 atoms, 18 k-points, bands at 1 k-point, spin-polarised): 11 min on 32 vCPUs (AMD EPYC).", "Our DFT code, HSE06 single point, unfinished (88 atoms, 6 k-points, spin-polarised, cell with vacuum): 5.0 h on 32 vCPUs (AMD EPYC).", "Our DFT code, HSE06 single point, out of memory (176 atoms, 4 k-points, spin-polarised, cell with vacuum): 1.9 min on 16 vCPUs (AMD EPYC).", "Together these used 526 vCPU-hours.", "These runs were for 8 cuts of its faces together."]}}